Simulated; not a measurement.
{"material": "amorphous SiO₂/largely crystalline HfO₂ with an oxide layer of 50% Mg and 50% Th", "family": "dipole layers between amorphous silica and largely crystalline hafnia", "design": {"dopant": "Th", "codopant": "Mg", "share": 50}, "added_cations_1e14_per_cm2": {"Mg": 3.63, "Th": 3.63}, "method": "Learned potentials made this structure. NEP89 quenched the two films, and PET-MAD relaxed them, and then, with every mass set to 25 u, melted the middle of the stack at 5000 K, held it at 3200 K for 4.5 ps, cooled it to 1400 K in 9 ps and then to 100 K, and relaxed it. r²SCAN at 500 eV (PAW, Γ point, dipole correction) then relaxed it for up to 12 steps, towards 0.12 eV/Å. Atoms tagged 0 stayed where the potentials put them, and those tagged 2 moved as one body. The undoped stacks' and crystalline oxides' values were calculated beforehand in the DFT code, with the same PAW files. A threshold shift is the vacuum step of a blank, which is the same stack with a layer of HfO₂, less this stack's.", "check_against_measurements": "This method missed its check: for six elements, differences between mean shifts were 0.32 V off, where 0.25 was allowed and predicting no change gives 0.44. That supports a large change's direction, and not its size. The other quantities are unchecked. No measured shift was compared for Th.", "limits": "There is no silicon channel, gate metal or fixed charge, and the layer was put at the interface by hand. The potentials have no explicit long-range electrostatics. PET-MAD's energies favour large dipoles more than r²SCAN's do, so it probably exaggerates differences between layers. The slab's free faces can set its gap. The melt's height is fixed by an assumed volume for each oxide, which the added thickness mostly repeats.", "note": "This is one small glass. Its step scatters from glass to glass by 0.6 to 1.2 V, depending on the layer, so only the mean of many is a prediction. A state's shares are as the DFT code divides it among the atoms, and another division would give other shares.", "zero_of_the_shifts": "The blank only adds HfO₂ to HfO₂, which should shift nothing, yet its vacuum step lies 0.26 ± 0.05 V from that of the stack with no layer, for an unknown cause. So the zero of these shifts is unsure by about that much, and those from the blank were mostly more negative than the measured ones.", "threshold_shift_of_all_cells_V": {"mean": -0.279, "standard_error": 0.066, "cells": 128, "mean_from_the_stack_with_no_layer": -0.014}, "r2SCAN": {"vacuum_step_hafnia_less_silica_eV": -1.59, "slab_gap_eV": 4.033, "highest_filled_state_shares": {"Si": 0.02, "O": 0.94, "Hf": 0.02, "Mg": 0.01, "Th": 0.01}, "lowest_empty_state_shares": {"Si": 0.0, "O": 0.4, "Hf": 0.6, "Mg": 0.0, "Th": 0.0}, "threshold_shift_V": 0.969, "largest_force_left_eV_per_angstrom": 0.084, "dopants": {"Mg": {"effective_coordination_number": 4.09, "oxygen_bond_angstrom": 2.026, "share_of_its_oxygens_on_Si": 0.71, "share_of_its_oxygens_on_Hf": 0.43}, "Th": {"effective_coordination_number": 5.23, "oxygen_bond_angstrom": 2.332, "share_of_its_oxygens_on_Si": 0.71, "share_of_its_oxygens_on_Hf": 0.33}}, "Si_O_Si_bridges": 37, "oxygens_on_one_Si": 22, "O_O_bonds": 0}, "structure_from_the_learned_potentials": {"cell_angstrom": [10.5, 10.5, 29.0], "elements": "Si O O Si Si O O O O Si O O O Si O Si O Si O O O O Si O Si Si Si Si O O Si O O O Si Si Si Si O O O O Si O O O Si O O O O O O O O Si O O O O O O O O O Si O Si O Si O Si O O O Hf O O Hf O Hf Hf Hf O O Hf Hf O Hf O O O Hf O Hf O O O O O Hf Hf O O Hf O Hf O O O O O O Hf Hf O O Hf O O O O O Hf O Hf O O O Hf O Hf O O O Hf Hf O O Hf O O O O Mg Th O O Th Mg Mg Th O O O Mg O O O O Th O O O", "tags": "01111010111010101101110001110011001101001000010100111111110111100010000121221121212121122221121111212221221111211112212212112222221221121211212111111111111111111111", "positions_angstrom": [[6.169, 8.598, 8.47], [0.167, 9.769, 12.101], [9.336, 2.936, 9.895], [9.472, 9.746, 11.005], [0.257, 3.177, 15.939], [3.147, 6.063, 6.71], [2.339, 4.616, 13.262], [7.966, 6.501, 5.967], [4.207, 6.274, 10.416], [9.412, 4.52, 13.698], [10.306, 4.658, 16.495], [3.481, 0.656, 8.13], [5.313, 8.47, 9.831], [1.668, 5.991, 7.401], [1.645, 6.24, 11.425], [1.436, 3.488, 6.101], [4.045, 4.711, 16.493], [3.476, 9.731, 15.278], [7.749, 8.847, 8.661], [2.367, 9.464, 16.422], [4.956, 1.266, 10.174], [4.5, 0.478, 15.678], [9.06, 3.06, 6.447], [9.16, 4.525, 7.091], [2.323, 1.757, 8.318], [8.953, 2.702, 11.482], [5.581, 7.149, 10.765], [1.52, 5.985, 13.01], [2.502, 4.258, 5.088], [5.231, 5.897, 5.31], [8.406, 7.559, 9.442], [7.502, 1.966, 11.792], [0.892, 1.212, 8.839], [1.892, 6.64, 8.88], [2.642, 6.893, 10.312], [7.36, 0.581, 12.68], [6.396, 6.218, 6.454], [3.859, 4.02, 13.204], [6.425, 4.864, 7.392], [9.197, 1.808, 7.48], [5.875, 10.487, 13.064], [5.918, 7.503, 7.31], [6.14, 3.351, 6.814], [2.119, 2.193, 6.765], [5.834, 2.175, 7.884], [2.942, 2.818, 9.412], [3.899, 4.96, 5.738], [5.498, 7.735, 12.253], [10.445, 3.09, 5.507], [4.702, 3.563, 6.065], [10.151, 9.397, 15.401], [2.854, 1.218, 11.577], [10.46, 5.831, 13.597], [9.02, 4.162, 12.164], [2.044, 7.114, 14.036], [3.729, 2.29, 10.751], [4.223, 3.524, 11.669], [9.352, 0.365, 9.815], [7.493, 2.953, 5.932], [2.745, 8.457, 10.71], [7.111, 6.745, 10.177], [9.459, 8.195, 10.466], [4.385, 8.428, 14.874], [9.209, 6.753, 8.298], [0.376, 6.528, 6.48], [5.028, 0.92, 8.549], [8.068, 9.871, 11.861], [9.854, 1.72, 8.963], [5.696, 10.062, 8.049], [9.309, 6.097, 6.85], [1.32, 4.409, 7.461], [7.379, 7.17, 16.709], [7.426, 10.106, 22.094], [7.071, 8.274, 17.967], [2.172, 2.371, 23.86], [5.676, 3.742, 22.384], [6.302, 5.938, 16.751], [2.081, 6.287, 16.588], [3.928, 6.326, 23.487], [2.173, 8.358, 20.101], [2.176, 3.741, 22.387], [5.656, 9.993, 18.415], [9.175, 8.992, 22.387], [5.915, 0.988, 19.738], [5.678, 5.181, 23.91], [7.446, 2.414, 19.784], [0.235, 7.473, 19.771], [7.424, 7.58, 21.903], [0.428, 6.328, 23.487], [0.423, 7.58, 21.902], [9.175, 7.622, 23.86], [5.757, 8.769, 20.245], [0.551, 1.972, 19.789], [5.677, 10.431, 23.91], [2.187, 4.636, 17.792], [5.922, 6.22, 19.543], [0.41, 8.508, 18.043], [9.226, 3.518, 20.273], [2.173, 7.621, 23.862], [0.768, 5.784, 18.867], [2.175, 8.992, 22.388], [7.427, 6.327, 23.486], [3.92, 7.58, 21.904], [10.03, 1.72, 16.132], [0.426, 1.078, 23.485], [0.426, 10.105, 22.096], [2.276, 9.781, 18.458], [9.002, 6.2, 19.865], [2.204, 3.303, 20.243], [7.419, 7.945, 15.325], [0.422, 2.329, 21.9], [3.587, 5.614, 18.958], [3.867, 3.115, 18.174], [9.426, 4.734, 18.47], [7.486, 7.49, 19.846], [9.176, 10.43, 23.91], [3.919, 2.329, 21.901], [5.396, 4.667, 18.224], [0.427, 4.856, 22.097], [2.176, 10.43, 23.911], [8.973, 1.165, 19.292], [5.673, 2.372, 23.856], [5.922, 2.864, 15.979], [4.138, 7.318, 19.799], [2.178, 5.179, 23.912], [3.926, 1.078, 23.485], [9.173, 2.372, 23.856], [3.926, 4.856, 22.097], [5.673, 7.622, 23.858], [9.176, 3.743, 22.384], [0.439, 3.304, 18.33], [7.426, 1.079, 23.483], [3.925, 10.105, 22.097], [10.416, 3.33, 14.316], [2.248, 0.713, 20.137], [5.675, 8.993, 22.386], [3.874, 1.975, 19.836], [7.421, 2.332, 21.9], [5.573, 3.506, 20.171], [3.97, 2.529, 16.052], [9.177, 5.181, 23.91], [9.13, 8.756, 20.211], [7.427, 4.858, 22.094], [4.113, 8.535, 18.271], [6.163, 8.42, 13.949], [0.306, 7.228, 15.842], [0.773, 0.612, 18.215], [8.072, 0.79, 14.141], [9.341, 10.394, 17.382], [6.521, 1.053, 15.426], [6.331, 4.627, 15.118], [3.799, 9.794, 12.023], [8.142, 4.843, 14.562], [10.07, 1.782, 12.164], [3.914, 0.549, 18.249], [3.643, 6.389, 15.204], [8.846, 6.6, 17.205], [1.882, 3.079, 16.206], [3.812, 2.684, 14.103], [2.597, 10.206, 13.947], [0.176, 0.587, 13.855], [7.035, 0.293, 17.172], [4.828, 5.141, 13.871], [7.467, 3.891, 18.345]]}, "structure_after_r2SCAN": {"cell_angstrom": [10.5, 10.5, 29.0], "elements": "Si O O Si Si O O O O Si O O O Si O Si O Si O O O O Si O Si Si Si Si O O Si O O O Si Si Si Si O O O O Si O O O Si O O O O O O O O Si O O O O O O O O O Si O Si O Si O Si O O O Hf O O Hf O Hf Hf Hf O O Hf Hf O Hf O O O Hf O Hf O O O O O Hf Hf O O Hf O Hf O O O O O O Hf Hf O O Hf O O O O O Hf O Hf O O O Hf O Hf O O O Hf Hf O O Hf O O O O Mg Th O O Th Mg Mg Th O O O Mg O O O O Th O O O", "tags": "01111010111010101101110001110011001101001000010100111111110111100010000121221121212121122221121111212221221111211112212212112222221221121211212111111111111111111111", "positions_angstrom": [[6.169, 8.598, 8.47], [0.351, 9.775, 11.986], [9.37, 2.965, 9.859], [9.588, 9.741, 10.968], [0.617, 3.193, 15.806], [3.147, 6.063, 6.71], [2.609, 4.619, 13.291], [7.966, 6.501, 5.967], [4.29, 6.25, 10.337], [9.661, 4.519, 13.655], [10.652, 4.659, 16.361], [3.481, 0.656, 8.13], [5.355, 8.476, 9.85], [1.668, 5.991, 7.401], [1.787, 6.118, 11.367], [1.436, 3.488, 6.101], [4.414, 4.747, 16.333], [3.849, 9.771, 15.183], [7.749, 8.847, 8.661], [2.748, 9.526, 16.336], [4.942, 1.232, 10.178], [4.89, 0.506, 15.585], [9.06, 3.06, 6.447], [9.16, 4.525, 7.091], [2.323, 1.757, 8.318], [9.066, 2.731, 11.456], [5.637, 7.119, 10.746], [1.755, 5.954, 12.959], [2.502, 4.258, 5.088], [5.231, 5.897, 5.31], [8.431, 7.572, 9.435], [7.621, 1.993, 11.762], [0.892, 1.212, 8.839], [1.892, 6.64, 8.88], [2.722, 6.867, 10.271], [7.52, 0.609, 12.655], [6.396, 6.218, 6.454], [4.141, 4.066, 13.122], [6.425, 4.864, 7.392], [9.197, 1.808, 7.48], [6.036, 10.474, 12.938], [5.918, 7.503, 7.31], [6.14, 3.351, 6.814], [2.119, 2.193, 6.765], [5.834, 2.175, 7.884], [2.958, 2.82, 9.4], [3.899, 4.96, 5.738], [5.577, 7.725, 12.22], [10.445, 3.09, 5.507], [4.702, 3.563, 6.065], [10.499, 9.467, 15.284], [2.878, 1.284, 11.628], [10.71, 5.823, 13.561], [9.204, 4.187, 12.132], [2.309, 7.151, 13.885], [3.737, 2.315, 10.75], [4.352, 3.561, 11.566], [9.364, 0.356, 9.789], [7.493, 2.953, 5.932], [2.829, 8.414, 10.703], [7.154, 6.734, 10.16], [9.514, 8.194, 10.434], [4.707, 8.436, 14.82], [9.209, 6.753, 8.298], [0.376, 6.528, 6.48], [5.028, 0.92, 8.549], [8.238, 9.866, 11.891], [9.854, 1.72, 8.963], [5.696, 10.062, 8.049], [9.309, 6.097, 6.85], [1.32, 4.409, 7.461], [7.746, 7.212, 16.549], [7.861, 10.096, 21.956], [7.477, 8.322, 17.82], [2.608, 2.361, 23.721], [6.112, 3.732, 22.246], [6.665, 5.984, 16.642], [2.457, 6.334, 16.423], [4.363, 6.316, 23.349], [2.593, 8.372, 19.98], [2.611, 3.731, 22.248], [6.062, 10.032, 18.327], [9.611, 8.982, 22.249], [6.321, 1.005, 19.666], [6.114, 5.17, 23.772], [7.869, 2.422, 19.639], [0.654, 7.494, 19.631], [7.86, 7.57, 21.764], [0.863, 6.317, 23.349], [0.858, 7.569, 21.764], [9.611, 7.612, 23.722], [6.188, 8.778, 20.118], [0.973, 2.012, 19.656], [6.113, 10.421, 23.772], [2.596, 4.708, 17.625], [6.35, 6.236, 19.386], [0.817, 8.553, 17.918], [9.65, 3.537, 20.138], [2.608, 7.611, 23.724], [1.17, 5.834, 18.696], [2.61, 8.981, 22.25], [7.863, 6.317, 23.348], [4.356, 7.569, 21.765], [10.397, 1.739, 16.026], [0.861, 1.068, 23.346], [0.861, 10.095, 21.958], [2.69, 9.821, 18.357], [9.416, 6.224, 19.702], [2.628, 3.326, 20.144], [7.714, 7.969, 15.157], [0.857, 2.319, 21.762], [4.003, 5.645, 18.804], [4.199, 3.164, 18.046], [9.836, 4.751, 18.324], [7.902, 7.504, 19.698], [9.611, 10.42, 23.772], [4.355, 2.319, 21.763], [5.805, 4.669, 18.058], [0.863, 4.846, 21.959], [2.612, 10.42, 23.773], [9.418, 1.183, 19.21], [6.109, 2.362, 23.718], [6.251, 2.958, 16.054], [4.567, 7.326, 19.653], [2.614, 5.169, 23.774], [4.362, 1.068, 23.347], [9.608, 2.362, 23.718], [4.362, 4.846, 21.959], [6.109, 7.612, 23.72], [9.612, 3.733, 22.246], [0.882, 3.352, 18.207], [7.862, 1.069, 23.345], [4.361, 10.095, 21.959], [10.707, 3.322, 14.191], [2.675, 0.736, 20.025], [6.111, 8.983, 22.248], [4.288, 2.012, 19.705], [7.857, 2.321, 21.762], [5.991, 3.52, 20.017], [4.306, 2.527, 15.978], [9.612, 5.171, 23.772], [9.548, 8.773, 20.071], [7.862, 4.848, 21.956], [4.527, 8.573, 18.16], [6.432, 8.486, 13.812], [0.689, 7.329, 15.715], [1.199, 0.664, 18.095], [8.253, 0.844, 14.088], [9.755, 10.421, 17.309], [6.918, 1.192, 15.478], [6.576, 4.674, 15.015], [4.012, 9.826, 11.861], [8.411, 4.801, 14.551], [10.194, 1.782, 12.069], [4.333, 0.598, 18.129], [3.977, 6.454, 15.039], [9.227, 6.666, 17.02], [2.245, 3.109, 16.034], [4.249, 2.742, 14.03], [2.946, 10.239, 13.871], [0.514, 0.626, 13.697], [7.462, 0.404, 17.169], [5.128, 5.21, 13.706], [7.903, 3.898, 18.212]]}, "run_times": ["melt and quench of 2 cells with the learned potential PET-MAD, 64 runs (164 atoms): 2,047 to 6,307 s each on 4 vCPUs (AMD EPYC, Intel Xeon).", "r²SCAN relaxation, 128 runs (164 atoms): 174 to 1,179 s each on 16 vCPUs (AMD EPYC, Intel Xeon).", "HSE06 single point, 4 runs (164 atoms): 700 to 747 s each on 16 vCPUs (AMD EPYC)."]}